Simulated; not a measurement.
{"formula": "Cs2Li2PaTe4", "space_group": "C2/m", "property": "Bader charges", "method": {"name": "r²SCAN+rVV10, with Bader's analysis of the density", "program": "our DFT code", "known_error": "In our tests on over 100 crystals, our DFT code's and VASP's mean charges of an element differed by 0.01 e in the median, and by about 0.3 e at most, in perchlorates, where our DFT code's match a calculation with all the electrons."}, "notes": ["Sites are numbered by element in the order of the structure's list, and are given only where an element's atoms differ by 0.05 e or more.", "A Bader charge is not an oxidation state: in a salt it's usually smaller, and in an alloy it also counts how the atoms share the space.", "Our own script averages the atoms' charges, and gives any maximum of the density on a bond between two like atoms of a non-metal or metalloid to those atoms.", "The values leave out spin–orbit coupling.", "The remaining notes are on the crystal's structure and ground state.", "Few compounds of Pa have been made, so a missing competing phase is likelier than usual.", "A partly filled 5f shell has several states in r²SCAN, and a calculation can end in one that is up to 0.1 eV per atom above the lowest, with another gap and another ranking of the magnetic orders.", "With moments on an open 5f shell, the gap in r²SCAN+rVV10 was typically one to two thirds of HSE06's in our tests, both without spin–orbit coupling, which may narrow them.", "With spin–orbit coupling a gap in r²SCAN+rVV10 is usually too narrow, so it needn't be nearer the real one than the gap without.", "r²SCAN+rVV10 can choose the wrong magnetic order, or give one to a crystal that really has none."], "caution": "The crystal's structure or ground state is in some doubt; see the notes after the results.", "values": {"mean_charges_e": {"Cs": 0.77, "Li": 0.87, "Pa": 1.93, "Te": -1.3}, "charges_of_unlike_sites_e": {"Te1": -1.39, "Te2": -1.21}, "mean_basin_volumes_Å3": {"Cs": 40.1, "Li": 4.0, "Pa": 23.7, "Te": 52.0}}, "structure": {"cell": {"a": 16.82, "b": 4.624, "c": 8.732, "beta": 108.94}, "sites": [["Cs", "4i", 0.138, 0, 0.5644], ["Li", "4i", 0.3194, 0, 0.0144], ["Pa", "2a", 0, 0, 0], ["Te", "4i", 0.1924, 0, 0.1636], ["Te", "4i", 0.4841, 0, 0.2296]], "relaxed_in": "r²SCAN+rVV10", "starting_structure": "a calculated one from the Alexandria database"}, "ground_state": {"method": "r²SCAN+rVV10", "program": "our DFT code", "energy_above_hull_meV_per_atom": 0, "magnetic_order": "antiferromagnetic"}, "notes_on_the_results": {"notes": ["The remaining notes are on the crystal's structure and ground state.", "The ground state's moments on protactinium are the spins alone, without the orbital moments that spin–orbit coupling brings. The real moments on protactinium, and their order, may be quite different, or they may vanish."]}, "run_times": {"this_property": ["Our DFT code, r²SCAN+rVV10 single point with Bader charges (18 atoms, 64 k-points, spin-polarised): 1.9 min on 16 vCPUs (Intel Xeon)."]}}